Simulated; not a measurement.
{"formula": "ZrCu4Ag", "space_group": "F-43m", "property": "dilute substitutional solute", "of": {"solute": "Sn"}, "method": {"name": "r²SCAN supercell, relaxed in a fixed cell and corrected for its strain", "program": "dft", "known_error": "In pure non-magnetic metals, plain r²SCAN missed 22 measured heats of solution by 0.13 eV on average and up to 0.5, 32 changes of volume by 0.6 Å³ and up to 3.8, with transition metals' the worst, and 18 bindings with a vacancy by 0.07 eV and up to 0.2, and all three heats at saturation were 0.3 to 0.7 eV too high; no compound was checked."}, "notes": ["One atom of Sn took the place of one of Ag or Cu or Zr in a supercell of 48 atoms that repeats every 9.8 Å, and the atoms were relaxed in the fixed cell. Each of three unlike sites was calculated."], "values": {"replaces": "Ag", "heat_of_solution_from_its_element_eV": -0.39, "chemical_potential_of_the_replaced_atom_for_that_heat_from_its_element_eV": -0.14, "heat_of_solution_at_saturation_eV": 0.09, "change_of_volume_Å3_per_solute_atom": 4.0}, "structure": {"cell": {"a": 6.935}, "sites": [["Zr", "4a", 0, 0, 0], ["Cu", "16e", 0.6244, 0.6244, 0.6244], ["Ag", "4c", 0.25, 0.25, 0.25]], "relaxed_in": "r²SCAN", "starting_structure": "a calculated one from the Materials Project"}, "ground_state": {"method": "r²SCAN", "program": "dft", "energy_above_hull_meV_per_atom": 0, "magnetic_order": "none"}, "notes_on_the_results": {"notes": ["Its heat of solution on Ag is −0.39 eV, counted from grey Sn (space group Fd-3m), so dissolving it gives off heat. That is for the growth of the host that favours the solute most, with a chemical potential, counted from the element at 0 K, of −0.14 eV for Ag, in equilibrium with elemental Cu and solid Zr₁₄Cu₅₁ from the Materials Project. The heat would be 0.05 eV on Cu and 0.33 eV on Zr, in the growth that favours each. So those differences needn't be site preferences. The Sn prefers the site of Ag to that of Cu by 0.61 eV where the host is grown poorest in Ag, the site of Ag to that of Cu by 0.30 eV where it is poorest in Cu, and the site of Ag to that of Cu by 0.48 eV where it is poorest in Zr. At saturation the heat on Ag is 0.09 eV, with chemical potentials, counted from the elements at 0 K, of −0.34 eV for Sn and 0.00 eV for Ag, in equilibrium with elemental Cu and solid ZrCuSn from the Materials Project. The higher the heat at saturation, the less dissolves. r²SCAN puts grey tin about 0.1 eV too low beside the metal, which raises a heat that is counted from it.", "With the Sn on Ag, relaxing moves the nearest atoms: 12 Cu by 0.02 Å outwards; 4 Zr by 0.10 Å outwards. The Sn stays on the site, and as nearest neighbours has 12 Cu at 2.89 Å and 4 Zr at 3.11 Å. By the cell's stress and the host's bulk modulus, each atom of Sn would swell the crystal by 4.0 Å³, or 29% of a mean atom's volume. This state has no moments, and no run started with one on the solute.", "On Cu the Sn would change the volume by +11.4 Å³, and has 6 Cu at 2.53 Å, 3 Ag at 2.93 Å and 3 Zr at 3.01 Å. On Zr it would change the volume by +1.7 Å³, and has 12 Cu at 2.88 Å and 4 Ag at 3.04 Å.", "No site between the atoms was calculated. Each cell was relaxed again after the Sn had been pushed 0.3 Å off its place, so that no symmetry could hold it. That gained no more than 0.02 eV. A lower form may still have been missed. Zero-point motion and the entropy of vibrations are left out."]}, "run_times": {"this_property": ["Choice of a supercell: 3 s on 16 vCPUs (AMD EPYC).", "r²SCAN single point (6 atoms, 12×12×12 k-mesh): 15 s on 4 vCPUs (Intel Xeon 6975P-C).", "r²SCAN single point, 2 runs (6 atoms, 12×12×12 k-mesh): 16 s each on 4 vCPUs (AMD EPYC).", "r²SCAN single point, 6 runs (48 atoms): from 25 s (3×3×3 k-mesh, spin-polarised) to 74 s (6×6×6 k-mesh) on 16 vCPUs (AMD EPYC), summing to 4.5 min.", "r²SCAN relaxation in a fixed cell, 9 runs (48 atoms, 3×3×3 k-mesh): from 18 s (3 steps) to 78 s (4 steps) on 16 vCPUs (AMD EPYC), summing to 6.1 min.", "Together these used 2.9 vCPU-hours.", "Its runs, timed or not, include those on the perfect crystal, but not any shared ones behind its elements' energies and its competing phases."]}}